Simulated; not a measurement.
{"series": "Rh(EtCp)(cod)* → Rh(cyclo[C(CHCH3)CHCHCHCH])(cod)* + H* (EtCp is ethylcyclopentadienyl, C7H9) (cod is 1,5-cyclooctadiene, C8H12) on Rh(211)", "what_changes": "the layer that covers the face", "about": "These values are gathered from the members' own records, and the series may have further members that aren't given here. A pair of members is compared in the methods that have both. The methods disagree on it if two put it in opposite orders, each by more than any stated margin, and it's otherwise too close to tell if one is within that margin. Signs are counted likewise. A percentage is null where the mean size is within the margin. Agreement between methods doesn't show that they're right.", "quantities": [{"quantity": "the top above the free molecule, in eV", "methods_and_checks": ["Plane-wave PAW DFT. rev-vdW-DF2 made the structures and vibrations, from starts that learned potentials proposed, and r²SCAN+rVV10, optB88-vdW and RPBE are single points on those structures. optB88-vdW is close kin to rev-vdW-DF2, so their agreement shows little. RPBE has no dispersion, so it binds large fragments too weakly, to the slab and to each other. A star marks what is adsorbed. Energies are electronic, with no zero-point energy unless they say so. PET-MAD ran with D3 dispersion. A covered cell keeps its whole layer, and no barrier to getting through that is counted. Against 15 barriers of small molecules on Ru, Rh, Ir and NiAl, derived from measurements (three are those of functionals that match molecular beams, one of them RPBE), the mean absolute error was 0.41 eV (46% of the mean size) in rev-vdW-DF2, 0.50 (55%) in r²SCAN+rVV10, 0.35 (39%) in optB88-vdW and 0.16 (18%) in RPBE. On average rev-vdW-DF2 put the 7 from the gas 0.56 eV (77%) too low, the 5 splittings on the surface 0.29 eV (31%) too low and the 3 recombinations 0.28 eV (22%) too high. In rev-vdW-DF2, 29 differences between them of over 0.2 eV (0.87 on average) were 58% off, and 86% had the right sign. So rev-vdW-DF2 missed our pass mark (0.2 eV and 25%, with differences under 50% off and 85% right in sign). RPBE met it. Trends between faces are barely tested. No measured case had a halogen, a precursor or a large ligand, or was on Mo or a silicide. That check is of clean faces. Among spectators only two values were checked, water's binding among O on Ru and CO's barrier to burning among O on Rh (with 0.44 of a layer, against the measured 0.5), and the mean absolute error was 0.18 eV (20% of the mean size) in rev-vdW-DF2, 0.33 (37%) in r²SCAN+rVV10, 0.18 (21%) in optB88-vdW and 0.27 (30%) in RPBE. These are too few for a pass."], "members": [{"member": "none", "rev-vdW-DF2": -2.74, "r²SCAN+rVV10": -3.43, "optB88-vdW": -2.58, "RPBE": 1.03}, {"member": "(EtCp)*, 2 in the cell, or 1.1 a nm² (EtCp is ethylcyclopentadienyl, C7H9)", "note": "Its own record lists doubts.", "rev-vdW-DF2": -1.97, "r²SCAN+rVV10": -2.65, "optB88-vdW": -1.88, "RPBE": 2.48}, {"member": "CO*, 13 in the cell, or 7.3 a nm²", "note": "Its own record lists doubts.", "rev-vdW-DF2": -0.85, "r²SCAN+rVV10": -1.66, "optB88-vdW": -0.6, "RPBE": 4.71}, {"member": "NH*, 14 in the cell, or 7.9 a nm²", "note": "Its own record lists doubts.", "rev-vdW-DF2": -0.21, "r²SCAN+rVV10": -0.48, "optB88-vdW": -0.32, "RPBE": 1.2}, {"member": "O*, 14 in the cell, or 7.9 a nm²", "note": "Its own record lists doubts. ", "rev-vdW-DF2": -0.11, "r²SCAN+rVV10": -0.55, "optB88-vdW": -0.31, "RPBE": 1.82}, {"member": "H*, 20 in the cell, or 11.2 a nm²", "note": "Its own record lists doubts.", "rev-vdW-DF2": -1.65, "r²SCAN+rVV10": -2.36, "optB88-vdW": -1.53, "RPBE": 1.88}], "agreement": {"margin": 0.05, "all methods but RPBE": {"on_each_member's_sign": {"agree": 6, "disagree": 0}, "on_each_pair's_order": {"agree": 14, "disagree": 1}}, "all methods": {"on_each_member's_sign": {"agree": 0, "disagree": 6}, "on_each_pair's_order": {"agree": 7, "disagree": 8}}, "r²SCAN+rVV10 against rev-vdW-DF2": {"on_each_member's_sign": {"agree": 6, "disagree": 0}, "on_each_pair's_order": {"agree": 14, "disagree": 1}, "mean_difference": -0.6, "mean_absolute_difference_as_percent_of_the_mean_size": 47.8, "mean_absolute_difference_in_changes_between_members_as_percent_of_their_mean_size": 18.3}, "optB88-vdW against rev-vdW-DF2": {"on_each_member's_sign": {"agree": 6, "disagree": 0}, "on_each_pair's_order": {"agree": 14, "disagree": 0, "too_close_to_tell": 1}, "mean_difference": 0.0517, "mean_absolute_difference_as_percent_of_the_mean_size": 12.4, "mean_absolute_difference_in_changes_between_members_as_percent_of_their_mean_size": 16.1}, "RPBE against rev-vdW-DF2": {"on_each_member's_sign": {"agree": 0, "disagree": 6}, "on_each_pair's_order": {"agree": 8, "disagree": 7}, "mean_difference": 3.44, "mean_absolute_difference_as_percent_of_the_mean_size": 274.2, "mean_absolute_difference_in_changes_between_members_as_percent_of_their_mean_size": 148.5}}}]}